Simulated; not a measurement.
{"formula": "Al0.108Ga0.892P", "space_group": "F-43m", "property": "random alloy", "of": {"alloy": "Al1-xGaxP", "x": 0.892}, "method": {"name": "r²SCAN on a special quasirandom cell of 130 atoms, at 0 K and without the entropy of mixing; the gap is HSE06's without spin–orbit coupling, self-consistent on one k-point, plus what a dense mesh adds in the end members, and with degenerate band edges averaged", "program": "The DFT code, and icet 4.0 for the arrangement", "known_error": "In our tests on 14 alloys of tetrahedral semiconductors, the gap (with spin–orbit coupling, where that was calculated) was on average 0.2 eV narrower than the measured one (mostly at low temperature); outside the nitrides the bowing was on average 0.1 eV off, and usually too small; and six alloys' interaction parameters lay on average 0.03 eV from those fitted to phase diagrams, usually above."}, "notes": ["The gap with spin–orbit coupling is HSE06's, less the 0.03 eV that the coupling takes from the end members' gaps in r²SCAN, in proportion.", "The distances are means over each shared site's 4 nearest atoms.", "Our list of phases has no other structure of this formula, so none was compared.", "Coordinates of k are in the reciprocal axes of the conventional cell."], "structure": {"cell": {"a": 5.455}, "sites": [[{"Al": 0.108, "Ga": 0.892}, "4a", 0, 0, 0], ["P", "4c", 0.25, 0.25, 0.25]], "relaxed_in": "r²SCAN", "starting_structure": "one between the relaxed AlP and GaP, both begun in the structure of AlP, which is a measured one from the Crystallography Open Database"}, "values": {"band_gap_eV": 2.28, "band_gap_with_spin_orbit_eV": 2.25, "gap_type": "indirect", "valence_top_at": "Γ", "conduction_bottom_at": "near k = (0.85, 0, 0)", "least_direct_gap_at_the_points_calculated_eV": 2.91, "gaps_to_the_conduction_edge_at_other_points_eV": {"X": 2.28, "L": 2.6}, "bowing_at_this_x_eV": 0.0, "end_members_gaps_in_this_structure_eV": {"AlP": 2.29, "GaP": 2.26}, "mixing_energy_meV_per_atom": 1.1, "interaction_parameter_eV_per_shared_site": 0.023, "formation_energy_eV_per_atom": -0.548, "density_g_per_cm3": 3.93, "volume_Å3_per_atom": 20.29, "volume_above_vegards_law_percent": 0.0, "mean_nearest_neighbour_distances_Å": {"Al–P": 2.36, "Ga–P": 2.36}}, "ground_state": {"method": "r²SCAN", "program": "dft", "energy_above_hull_meV_per_atom": 1}, "notes_on_the_results": {"notes": ["The bowing is of the gap from Γ to near k = (0.85, 0, 0), which is 2.44 eV in AlP and 2.26 in GaP.", "The structure is the supercell's average, in AlP's symmetry, and the atoms lie up to 0.01 Å from its sites. A learned potential took the relaxation's first steps, and DFT finished it.", "The formation energy is relative to α-Ga, fcc Al and black P (measured enthalpies start from red P or else from white P, which lies higher)."]}, "run_times": {"this_property": ["The learned potential PET-MAD, first guess at the structure, which DFT may not use, 2 runs (2 atoms): 10 to 13 s each on 4 vCPUs.", "r²SCAN single point, 6 runs (2 atoms): from 2 s (1,024 k-points) to 10 s (520 k-points) on 4 vCPUs, summing to 27 s.", "r²SCAN relaxation, 2 runs (2 atoms, 6×6×6 k-mesh, 4 steps): 4 to 5 s each on 4 vCPUs (Intel Xeon).", "r²SCAN relaxation (130 atoms, 2×2×2 k-mesh, 4 steps): 21 min on 16 vCPUs (AMD EPYC).", "r²SCAN single point with band energies, 9 runs (2 atoms): from 1 s (6×6×6 k-mesh, bands at 27 k-points) to 3 s (65 k-points, bands at 5 k-points) on 4 vCPUs, summing to 22 s.", "r²SCAN single point with band energies (130 atoms, 1 k-point, bands at 11 k-points): 13 min on 16 vCPUs (Intel Xeon).", "The learned potential PET-MAD, relaxations of the shaken end members, with the choice of their supercell (130 atoms): 52 s on 4 vCPUs (Intel Xeon).", "HSE06 single point with band energies, 4 runs (2 atoms, bands at 5 k-points): from 15 s (6×6×6 k-mesh) to 75 s (65 k-points) on 16 vCPUs, summing to 2.1 min.", "icet and the learned potential PET-MAD, search for a special quasirandom structure, and its relaxation to start DFT from (130 atoms): 41 s on 4 vCPUs (AMD EPYC).", "r²SCAN+SOC single point with band energies, 2 runs (2 atoms, 65 k-points, bands at 5 k-points): 8 to 9 s each on 4 vCPUs.", "HSE06 single point with unfolded bands (130 atoms, 1 k-point, bands at 4 k-points): 20 min on 32 vCPUs (AMD EPYC).", "Together these used 20 vCPU-hours.", "Its runs, timed or not, include those on its pure end members."]}}